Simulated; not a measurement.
{"formula": "PdGeSe3", "space_group": "C2/m", "property": "phonon spectrum", "method": {"name": "harmonic phonons by finite displacements in r²SCAN+rVV10", "program": "The DFT code for the forces and phonopy 4.13 for the interpolation, with our own scripts for the force constants and sums", "known_error": "In our tests of r²SCAN on insulators without moments, the highest optical frequency at Γ, without any longitudinal shift, was typically 1.3% from the measured one (91 crystals) and the entropy at 298 K 1.2% (62), with nine in ten within about 6 and 4%, but one soft polar mode was 30% too low."}, "notes": ["The force constants are from frozen waves at 6 distinct wavevectors, on a superlattice that is at least 7 Å across.", "The LO–TO splitting is from Born charges and ε∞ found by perturbation theory with r²SCAN.", "The sums over the modes are given whether or not the crystal survives to each temperature, and leave out anharmonicity and thermal expansion.", "An instability between the calculated wavevectors could be missed, as could a weak one to a uniform strain.", "The Debye temperature is that of a Debye spectrum with the same mean frequency, and can lie far from the usual one, which rests on the sound waves.", "The dispersion's lines are in the reciprocal axes of the conventional cell, and run from Γ up to the wave that doubles the primitive cell. A point with * is interpolated, which is least sure for the lowest branches, and can make a real mode imaginary. At ζ = 0 the longitudinal modes have their shift for that direction. On a superlattice under 10 Å across, a low mode with * can be off by half or more, as one was in our test of HfVGe.", "Wavevectors q are in the reciprocal axes of the conventional cell."], "caution": "Some of these results are doubtful; see the notes after them.", "values": {"has_imaginary_modes": false, "highest_frequency_cm-1": 312, "optical_frequencies_at_gamma_cm-1": [35, 40, 43, 54, 67, 70, 72, 92, 99, 105, 109, 172, 175, 183, 195, 197, 219, 228, 237, 246, 247, 253, 253, 274, 296, 302, 312], "frequencies_at_zone_boundary_cm-1": {"q = (0, 0, 1/2)": [16, 25, 26, 30, 36, 45, 58, 61, 73, 83, 84, 95, 100, 106, 172, 175, 184, 196, 196, 220, 229, 237, 246, 249, 251, 254, 273, 296, 309, 312], "q = (1, 0, 0)": [17, 21, 33, 41, 43, 48, 50, 61, 74, 77, 92, 95, 102, 112, 172, 175, 182, 193, 196, 215, 228, 237, 245, 247, 251, 255, 275, 303, 304, 307], "q = (1, 0, 1/2)": [22, 24, 35, 42, 43, 43, 55, 67, 72, 81, 83, 91, 104, 112, 171, 175, 182, 194, 196, 215, 229, 237, 246, 248, 252, 254, 274, 302, 304, 308], "q = (1/2, 1/2, 0)": [50, 62, 70, 80, 84, 89, 91, 100, 105, 117, 123, 127, 131, 144, 156, 163, 196, 205, 207, 209, 232, 232, 234, 235, 263, 269, 272, 273, 276, 291], "q = (1/2, 1/2, 1/2)": [51, 54, 77, 78, 85, 90, 95, 100, 104, 116, 124, 129, 130, 142, 155, 163, 195, 205, 208, 210, 232, 233, 234, 235, 263, 269, 272, 274, 275, 290]}, "dispersion_cm-1": {"(ζ, 0, 0)": {"ζ = 0": [0, 0, 0, 35, 40, 43, 54, 67, 70, 72, 92, 99, 105, 110, 172, 175, 183, 195, 197, 219, 228, 237, 246, 247, 253, 253, 274, 296, 307, 312], "ζ = 1/2*": [11, 14, 26, 38, 42, 44, 51, 63, 72, 75, 92, 97, 103, 111, 172, 175, 183, 194, 196, 217, 228, 237, 245, 247, 251, 255, 274, 299, 307, 310], "ζ = 1": [17, 21, 33, 41, 43, 48, 50, 61, 74, 77, 92, 95, 102, 112, 172, 175, 182, 193, 196, 215, 228, 237, 245, 247, 251, 255, 275, 303, 304, 307]}, "(0, ζ, 0)": {"ζ = 0": [0, 0, 0, 35, 40, 43, 54, 67, 70, 72, 92, 99, 105, 109, 172, 175, 183, 195, 197, 219, 228, 237, 246, 251, 253, 266, 274, 296, 302, 312], "ζ = 1/2*": [50, 62, 70, 80, 85, 89, 91, 100, 105, 117, 123, 127, 131, 144, 156, 163, 197, 204, 207, 209, 232, 232, 234, 235, 263, 269, 272, 273, 276, 291], "ζ = 1": [17, 21, 33, 41, 43, 48, 50, 61, 74, 77, 92, 95, 102, 112, 172, 175, 182, 193, 196, 215, 228, 237, 245, 247, 251, 255, 275, 303, 304, 307]}, "(0, 0, ζ)": {"ζ = 0": [0, 0, 0, 35, 40, 43, 54, 67, 70, 72, 92, 99, 105, 109, 172, 175, 183, 195, 197, 219, 228, 238, 246, 247, 253, 253, 274, 298, 309, 312], "ζ = 1/4*": [9, 17, 19, 33, 38, 44, 55, 64, 73, 76, 89, 97, 103, 108, 172, 175, 183, 195, 196, 219, 228, 237, 246, 248, 252, 254, 274, 297, 309, 312], "ζ = 1/2": [16, 25, 26, 30, 36, 45, 58, 61, 73, 83, 84, 95, 100, 106, 172, 175, 184, 196, 196, 220, 229, 237, 246, 249, 251, 254, 273, 296, 309, 312]}}, "density_of_states": {"bin_width_cm-1": 20, "percent_of_modes": [1, 3, 8, 10, 12, 7, 5, 2, 6, 8, 5, 8, 7, 10, 6, 2]}, "mean_frequency_cm-1": 163, "mean_frequency_by_element_cm-1": {"Pd": 148, "Ge": 200, "Se": 157}, "debye_temperature_of_the_mean_frequency_K": 314, "widest_gap_cm-1": 11, "branch_groups": [{"branches": 14, "range_cm-1": [0, 144], "kinetic_energy_percent": {"Se": 59, "Pd": 24, "Ge": 17}}, {"branches": 2, "range_cm-1": [155, 175], "kinetic_energy_percent": {"Se": 96}}, {"branches": 4, "range_cm-1": [182, 220], "kinetic_energy_percent": {"Se": 92}}, {"branches": 10, "range_cm-1": [228, 312], "kinetic_energy_percent": {"Se": 42, "Ge": 35, "Pd": 22}}], "zero_point_energy_meV_per_atom": 30.4, "vibrational_free_energy_meV_per_atom": {"50 K": 29, "100 K": 25, "200 K": 3, "298 K": -29, "600 K": -171, "1000 K": -418}, "vibrational_entropy_J_per_K_mol_atoms": {"50 K": 5.3, "100 K": 13.6, "200 K": 26.9, "298 K": 36.0, "600 K": 52.8, "1000 K": 65.4}, "isochoric_heat_capacity_J_per_K_mol_atoms": {"50 K": 8.4, "100 K": 15.9, "200 K": 21.8, "298 K": 23.4, "600 K": 24.5, "1000 K": 24.8}, "isochoric_specific_heat_at_298_K_J_per_g_K": 0.281, "mean_on_site_force_constant_N_per_m": {"Pd": 175, "Ge": 212, "Se": 142}, "rms_displacement_along_one_axis_at_298_K_Å": {"Pd": 0.111, "Ge": 0.116, "Se": 0.12}, "rms_displacement_along_one_axis_at_0_K_Å": {"Pd": 0.04, "Ge": 0.043, "Se": 0.045}, "rms_displacement_by_axis_at_298_K_Å": {"Pd": {"a": 0.136, "b": 0.087, "c": 0.112}, "Ge": {"a": 0.14, "b": 0.09, "c": 0.118}, "Se": {"a": 0.151, "b": 0.094, "c": 0.119}}}, "structure": {"cell": {"a": 14.754, "b": 3.635, "c": 9.47, "beta": 105.66}, "sites": [["Pd", "4i", 0.1146, 0, 0.4709], ["Ge", "4i", 0.4139, 0, 0.1922], ["Se", "4i", 0.1306, 0, 0.9727], ["Se", "4i", 0.3179, 0, 0.3577], ["Se", "4i", 0.42, 0, 0.7094]], "relaxed_in": "r²SCAN+rVV10", "starting_structure": "a calculated one from the Open Quantum Materials Database"}, "ground_state": {"method": "r²SCAN+rVV10", "program": "dft", "energy_above_hull_meV_per_atom": 0, "magnetic_order": "none"}, "notes_on_the_results": {"notes": ["The optical frequencies at Γ are without the shift of the longitudinal modes, which takes none above the highest.", "The zone's boundary is listed only where a wave doubles the cell. The softest mode there has 74% of its kinetic energy on Se and 21% on Ge, and moves the atoms mostly along a. Se moves furthest.", "The displacements are rough, since they rest on long waves that slide layers, chains or molecules past one another.", "The remaining notes are on the crystal's structure and ground state.", "The crystal's relaxation moved far from the starting structure.", "At its size, the gap in r²SCAN+rVV10 is typically 20 to 40% too narrow, by our tests, and can be under half the real one."]}, "run_times": {"this_property": ["r²SCAN+rVV10 single point (10 atoms, 120 k-points): 21 s on 4 vCPUs (AMD EPYC).", "r²SCAN+rVV10 single point, 82 runs: from 12 s (10 atoms, 120 k-points) to 47 s (20 atoms, 60 k-points) on 16 vCPUs (AMD EPYC), summing to 40 min.", "r²SCAN DFPT permittivity and Born charges with their ground state (10 atoms, 120 k-points, further k-points of its own for the field's response): 43 s on 16 vCPUs (AMD EPYC).", "phonopy, phonon spectrum and thermal properties from given force constants (10 atoms): 3 s on 4 vCPUs (AMD EPYC).", "phonopy, phonon density of states from given force constants (10 atoms): 2 s on 4 vCPUs (AMD EPYC).", "phonopy, phonon dispersion from given force constants (10 atoms): 2 s on 4 vCPUs (AMD EPYC).", "Together these used 11 vCPU-hours."]}}